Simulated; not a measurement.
{"formula": "NaSbP2S6", "space_group": "P2_1", "property": "dielectric response", "method": {"name": "r²SCAN perturbation theory, at 0 K", "program": "dft", "known_error": "In our tests against measurements, in r²SCAN, electronic permittivities of main-group and closed-shell compounds were typically 4% too high (65 crystals), and static ones under 20 were 4% off (85, mostly measured at room temperature)."}, "notes": ["The indices and the reflectance, at normal incidence, hold well below the gap and above the vibrations, and the polarisability is by Clausius and Mossotti's relation. A single permittivity is a mean over directions, and the single index and the reflectance follow from the mean electronic permittivity. The principal indices are listed lowest first, and the birefringence is their spread.", "Tensors have x along a and y in the plane of a and b, and a Born tensor is that of the atom at its site's listed position, with a row for each direction of the field. An element's sites are numbered in the structure's order.", "The listed frequencies are harmonic, at Γ and transverse, with each degenerate set given once. Stability away from Γ wasn't calculated.", "The static permittivity is for a cell that keeps its shape, so it leaves out any part from a piezoelectric strain.", "The values leave out spin–orbit coupling.", "The remaining notes are on the crystal's structure and ground state.", "The gap in r²SCAN is typically 20 to 30% too narrow, by our tests.", "With spin–orbit coupling a gap in r²SCAN is usually too narrow, so it needn't be nearer the real one than the gap without."], "caution": "The crystal's structure or ground state is in some doubt; see the notes after the results.", "structure": {"cell": {"a": 6.549, "b": 7.71, "c": 9.41, "beta": 92.62}, "sites": [["Na", "2a", 0.1883, 0, 0.0081], ["Sb", "2a", 0.3212, 0.7017, 0.4801], ["P", "2a", 0.1911, 0.2905, 0.3151], ["P", "2a", 0.3149, 0.5007, 0.1788], ["S", "2a", 0.0685, 0.7016, 0.7748], ["S", "2a", 0.1027, 0.6887, 0.1935], ["S", "2a", 0.159, 0.4057, 0.5131], ["S", "2a", 0.3765, 0.3974, -0.0047], ["S", "2a", 0.4083, 0.0976, 0.3245], ["S", "2a", 0.4341, 0.0771, 0.6943]], "relaxed_in": "r²SCAN", "starting_structure": "a calculated one from the Materials Project"}, "values": {"static_permittivity": 14.2, "electronic_permittivity": 5.45, "ionic_permittivity": 8.78, "refractive_index": 2.33, "principal_refractive_indices": [2.269, 2.341, 2.391], "birefringence": 0.121, "reflectance_below_the_gap": 0.16, "electronic_polarisability_Å3_per_formula_unit": 33.8, "static_permittivity_tensor": [[12.0, 0, 3.1], [0, 12.2, 0], [3.1, 0, 18.4]], "electronic_permittivity_tensor": [[5.38, 0, 0.28], [0, 5.48, 0], [0.28, 0, 5.48]], "born_charges_e": [{"site": "Na", "mean": 1.44, "tensor": [[1.31, -0.1, 0.25], [0.1, 1.25, 0.04], [-0.02, 0.26, 1.77]]}, {"site": "Sb", "mean": 3.52, "tensor": [[3.4, 0.05, 0.31], [0.16, 3.54, 1.0], [0.44, 0.41, 3.6]]}, {"site": "P1", "mean": 2.06, "tensor": [[3.02, -0.46, 1.12], [-0.53, 2.48, 1.33], [0.6, -0.56, 0.67]]}, {"site": "P2", "mean": 1.97, "tensor": [[0.94, -0.15, -0.16], [-0.23, 1.77, 0.34], [-0.26, 0.89, 3.21]]}, {"site": "S1", "mean": -1.6, "tensor": [[-2.48, 0.34, -0.14], [0.61, -1.16, -0.02], [-0.03, -0.19, -1.17]]}, {"site": "S2", "mean": -1.59, "tensor": [[-1.2, 0.29, -0.61], [0.54, -1.74, 0], [-0.34, -0.06, -1.82]]}, {"site": "S3", "mean": -1.41, "tensor": [[-0.97, -0.75, -0.27], [-0.48, -2.24, -0.57], [-0.01, -0.12, -1.03]]}, {"site": "S4", "mean": -1.35, "tensor": [[-0.78, 0.03, 0.24], [0.02, -0.9, -0.36], [0.56, -0.63, -2.36]]}, {"site": "S5", "mean": -1.68, "tensor": [[-1.93, 0.42, -0.91], [0.89, -1.88, 0.23], [-0.99, 0.15, -1.22]]}, {"site": "S6", "mean": -1.36, "tensor": [[-1.3, -0.23, 0.17], [-0.06, -1.12, 0.39], [0.05, 0.39, -1.65]]}], "infrared_active_frequencies_cm-1": [40, 54, 54, 60, 63, 68, 70, 80, 82, 85, 85, 92, 94, 103, 107, 118, 120, 121, 124, 132, 145, 148, 150, 158, 160, 161, 169, 181, 189, 193, 203, 225, 229, 234, 235, 255, 256, 286, 289, 297, 304, 309, 316, 366, 370, 435, 437, 506, 519, 530, 531, 556, 558, 608, 611, 669, 672], "permittivity_that_each_adds": [0.19, 0.4, 0.25, 0.62, 0.95, 1.51, 0.02, 0.9, 0.19, 0.17, 0.03, 1.05, 0.08, 0.08, 0.17, 0.25, 0.1, 0.36, 0.09, 0.09, 0.04, 0.01, 0.0, 0.1, 0.05, 0.06, 0.02, 0.0, 0.01, 0.0, 0.01, 0.1, 0.0, 0.0, 0.03, 0.02, 0.0, 0.06, 0.07, 0.09, 0.06, 0.1, 0.0, 0.01, 0.0, 0.02, 0.02, 0.08, 0.01, 0.06, 0.01, 0.02, 0.01, 0.0, 0.08, 0.02, 0.07], "other_optical_frequencies_cm-1": [], "highest_polar_longitudinal_frequency_cm-1": 686}, "ground_state": {"method": "r²SCAN", "program": "dft", "energy_above_hull_meV_per_atom": 5, "magnetic_order": "none"}, "notes_on_the_results": {"notes": ["Of the 8.78 that the ions add to the mean permittivity, 1.51 comes from the vibration at 68 cm⁻¹ (kinetic energy 58% S, 16% Na, 14% P and 12% Sb), 1.05 from that at 92 cm⁻¹ (50% S and 42% Na) and 0.95 from that at 63 cm⁻¹ (46% S, 23% Na and 22% Sb). The lowest vibration that adds 0.1 or more is at 40 cm⁻¹ (73% Sb and 20% S), and adds 0.19. The polar vibrations' mean frequency, weighted by what each adds and taken over inverse squares, is 76 cm⁻¹.", "The lowest optical vibration's kinetic energy is 73% Sb and 20% S, and the highest one's 64% P and 36% S.", "The remaining notes are on the crystal's structure and ground state.", "The crystal lies 5 meV per atom above another structure of this formula, one from the Materials Project in space group P2_1/c."]}, "run_times": {"this_property": ["r²SCAN DFPT Γ-point phonons, permittivity and Born charges with their ground state (20 atoms, 36 k-points, further k-points of its own for the field's response): 2.1 min on 16 vCPUs (Intel Xeon).", "r²SCAN DFPT Γ-point phonons with their ground state (20 atoms, 120 k-points): 5.0 min on 16 vCPUs (Intel Xeon).", "Together these used 1.9 vCPU-hours."]}}